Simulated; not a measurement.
{"formula": "Ba5In2P6", "space_group": "Pbam", "property": "refractive index and optical absorption", "method": {"name": "r²SCAN+rVV10 by independent particles, moved to HSE06's gap, without excitons, local fields, phonons or spin–orbit coupling", "program": "dft", "known_error": "In our tests on 54 crystals with direct gaps over 1.2 eV, it missed the refractive index measured below the gap by 3% on average, while Abbe numbers were about a quarter too high, and absorption near the edge was often only half the measured."}, "notes": ["Coordinates of k are in the reciprocal axes of the conventional cell."], "caution": "Some of these results are doubtful; see the notes after them.", "values": {"refractive_index_at_long_wavelengths": 3.06, "electronic_permittivity": 9.33, "refractive_index_at_589_nm": 3.52, "refractive_index_at_589_nm_by_polarisation": {"along a": 3.78, "along b": 3.7, "along c": 3.02}, "birefringence_at_long_wavelengths": 0.128, "birefringence_at_589_nm": 0.756, "abbe_number": null, "onset_of_direct_absorption_at_1_per_μm_eV": 1.4, "onset_above_band_gap_eV": 0.7, "onset_of_direct_absorption_at_10_per_μm_eV": 1.87, "direct_absorption_at_589_nm_per_μm": 19, "efficiency_of_an_ideal_solar_cell_0.5_μm_thick_by_direct_absorption_percent": 15.8}, "structure": {"cell": {"a": 12.493, "b": 14.143, "c": 4.399}, "sites": [["Ba", "2a", 0, 0, 0], ["Ba", "4g", 0.0818, 0.2588, 0], ["Ba", "4g", 0.1766, 0.5121, 0], ["In", "4h", 0.1773, 0.7132, 0.5], ["P", "4g", 0.1622, 0.8121, 0], ["P", "4h", 0.0088, 0.4208, 0.5], ["P", "4h", 0.158, 0.1041, 0.5]], "relaxed_in": "r²SCAN+rVV10", "starting_structure": "a guess, made by putting other elements into another crystal's structure, and relaxing or resizing it with learned potentials"}, "ground_state": {"method": "r²SCAN+rVV10", "program": "dft", "energy_above_hull_meV_per_atom": 17, "magnetic_order": "none"}, "notes_on_the_results": {"notes": ["Every transition is moved up by 0.39 eV, which makes the least direct gap 0.71 eV, as in HSE06. That is also its band gap.", "The transition across r²SCAN+rVV10's least direct gap, at a point near k = (0, 0.37, 0), is forbidden or nearly so: its Kane energy 2|p|²/m is under 0.01 eV. The first transition at that point whose mean Kane energy is 1 eV or more lies 1.60 eV higher.", "Direct absorption that is under 1 per μm, but can still matter in a thick piece, begins at the least direct gap of 0.71 eV.", "Some polarisation reaches 1 per μm at 1.18 eV, and at 1.42 eV all of them do, a spread of 0.24 eV. By axis, it is first reached at 1.41 eV along a, 1.42 eV along b and 1.18 eV along c. In between, the strongest absorption falls back to 1.3 per μm, at 1.35 eV.", "Up to 8 eV, the mean ε₂, smoothed by 0.1 eV, has peaks of 7.1 at 2.2 eV, 10 at 3.6 eV and 11 at 4.8 eV.", "Light of 589 nm lies above the direct gap, so the index there is the real part of a complex one, which we haven't tested and which can change fast with the wavelength. The mean index doesn't rise from 656 nm to 486, where it is 3.81 and 3.30, so it has no Abbe number.", "Sunlight (AM1.5G) offers 60.3 mA/cm² above the band gap of 0.71 eV, of which a film 500 nm thick on a mirror, with no reflection at its front, absorbs 40.9. With only the radiative loss of a perfect absorber with that gap, a film's efficiency would be 15.8%. That is as uncertain as the absorption near the edge.", "The shift exceeds the gap that it corrects, so the strength of the absorption near the edge is uncertain. Local fields, which are strong in a molecule or a molecular ion, would lower the index most along its bonds, and can halve the birefringence.", "The onsets share the error of HSE06's gap. In our tests on 27 semiconductors to which it gave under 1 eV, HSE06 missed the measured gap by 0.2 eV on average.", "The remaining notes are on the crystal's structure and ground state.", "In r²SCAN+rVV10, a gap as narrow as this crystal's is often half the real one, or less."]}, "run_times": {"this_property": ["HSE06 single point with band energies (26 atoms, 12 k-points, bands at 8 k-points): 41 s on 32 vCPUs (AMD EPYC).", "r²SCAN+rVV10 single point with independent-particle optics (26 atoms, 60 k-points, 30-point k-mesh for the optics, 292 bands, k·p interpolation between the k-points): 85 s on 16 vCPUs (AMD EPYC).", "r²SCAN+rVV10 single point with independent-particle optics (26 atoms, 60 k-points, 1 k-point for the optics, 84 empty bands): 39 s on 16 vCPUs (AMD EPYC).", "Together these used 55 vCPU-minutes."]}}